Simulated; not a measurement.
{"formula": "Cu2AlBS4", "space_group": "I-4", "property": "point defect", "of": {"defect": "Si on Al's site"}, "method": {"name": "HSE06 supercell at one k-point, with the atoms held where r²SCAN left them after a search in PBEsol, and corrected for its size", "program": "VASP 6.6.1, with our DFT code for the band gap and the permittivities, and pydefect 0.10.1 for the correction", "known_error": "Twenty donors' levels were 0.13 eV from measured ones on average, but the eight deeper than 0.1 eV were 0.3 off and the worst 1.2."}, "notes": ["VASP then ran HSE06 on six of the defect's structures and on the perfect cell, with the atoms held. Those are the states that were stable in r²SCAN or might become so, and the hybrid hasn't tested any other charge. The valence-band top is the perfect cell's highest level, moved by r²SCAN's step from its k-point to the true top, and the gap of 3.0 eV is HSE06's by our DFT code.", "Only the nearest neighbours are listed, so longer bonds may be left out.", "The remaining notes are on the crystal's structure and ground state.", "r²SCAN puts Cu's and Ag's filled d levels too high, so such a compound's gap is typically 0.6 to 1.1 eV too narrow, and can close."], "caution": "Some of these results are doubtful; see the notes after them.", "structure": {"cell": {"a": 5.122, "c": 9.85}, "sites": [["Cu", "2a", 0, 0, 0], ["Cu", "2c", 0, 0.5, 0.25], ["Al", "2b", 0, 0, 0.5], ["B", "2d", 0, 0.5, 0.75], ["S", "8g", 0.2192, 0.2794, 0.6362]], "relaxed_in": "r²SCAN", "starting_structure": "a calculated one, made by putting other elements into a structure from the Materials Project or the Crystallography Open Database and relaxing it with the learned potential PET-OMat"}, "values": {"host_band_gap_eV": 3.0, "stable_charges": [1, -1], "transition_levels": [{"charges": "+1/-1", "above_valence_band_eV": 2.25, "below_conduction_band_eV": 0.75}]}, "ground_state": {"method": "r²SCAN", "program": "our DFT code", "energy_above_hull_meV_per_atom": 12, "magnetic_order": "none"}, "notes_on_the_results": {"notes": ["Charges from +1 to −3 were calculated, in a supercell of 48 atoms whose images lie 9.5 Å apart. There, at one mean-value k-point, away from Γ, VASP relaxed 18 defect structures with PBEsol, and then, with r²SCAN, the best at each charge that the defect held. A relaxation stops, often at its first step in the second functional, once it is predicted to gain under 4 meV more in the first or 8 meV in the second, and that gain is counted. One that runs out of steps may have up to 50 meV left. The size correction (after Kumagai and Oba) uses a static permittivity of 8.5.", "As the Fermi level rises through the gap, the defect's charge goes from +1 to −1. (+1/−1) lies 2.25 eV above the valence-band top and 0.75 eV below the conduction-band bottom. It takes more than one electron at once (negative U), and there the charge 0 lies 0.14 eV higher.", "Counting from the valence-band top, the study from r²SCAN's energies, in the same gap, has (+1/0) at 2.19 eV; (0/−1) at 2.34 eV. That study's energy at a charge of 0 isn't plain r²SCAN's, whose self-interaction tends to spread a carrier. The trapped electron's energy is taken from its orbital, as calculated in the same structure without that carrier. Not all of that study's levels are settled.", "At a charge of +1, it has 4 S at 2.18 Å, where Al had 4 S at 2.26 Å. At a charge of −1, it has 3 S at 2.26 to 2.29 Å and 2 Cu at 2.41 to 2.61 Å, where Al had 4 S at 2.26 Å (of which 1 S is now 3.45 Å away), and lies 1.3 Å off the site.", "With self-interaction taken out, the study in r²SCAN traps an electron 0.81 eV from the conduction-band bottom, at a charge of 0. Methods can differ by half an eV or more on such a carrier, even on one structure.", "HSE06 often makes so wide a gap too narrow, by a few tenths of an eV or, in the widest, by over 2 eV, so levels may lie further from one edge or both than is given, and one just inside the true gap may be missed."]}, "run_times": {"this_property": ["Our DFT code, r²SCAN single point (8 atoms, 75 k-points): 6 s on 4 vCPUs (AMD EPYC).", "Our DFT code, HSE06 single point with band energies (8 atoms, 75 k-points, bands at 4 k-points): 32 s on 16 vCPUs (AMD EPYC).", "Our DFT code, r²SCAN single point with band energies (8 atoms, 128 k-points, bands at 4 k-points): 6 s on 4 vCPUs (AMD EPYC).", "Our DFT code, r²SCAN DFPT Γ-point phonons, permittivity and Born charges with their ground state (8 atoms, 128 k-points, further k-points of its own for the field's response): 17 s on 16 vCPUs (AMD EPYC).", "pydefect, finite-size charge corrections, 32 runs: 2 to 4 s each on 4 vCPUs (AMD EPYC), summing to 77 s.", "Its runs, timed or not, include those on the perfect crystal, and the semilocal search for the defect's structures."]}}